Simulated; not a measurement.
{"formula": "C10H6N2O2", "space_group": "P-1", "property": "orbital make-up of the electronic states", "method": {"name": "r²SCAN+rVV10, with Löwdin's projections of the states", "program": "our DFT code", "known_error": "In our tests on 61 crystals, our DFT code and VASP agreed within 0.05 eV on a centre and 1 point on a share nine times in ten, but another choice of orbitals often changes a share by 10 to 60% of itself, and typically moves a centre by 0.1 eV, or by 0.3 for an early metal's d and 0.7 for a metal's p."}, "notes": ["Our DFT code projects the states on free atoms' orbitals, made orthogonal by Löwdin's method, and our own script averages over energy, so counts and shares are approximate.", "A shell's centre is the mean energy of the middle 80% of its filled states, over all its element's atoms, and its marks are the means around their 10% and 90% points. Its count includes its share of the bonds, so a formally empty shell has one too.", "What a shell has below the lowest energy that is counted, as in the 2s bands of N, O and F, is left out, so its count can be short.", "Energies are from the valence-band top, and states are counted down to −12 eV. A shell may have gaps between its marks, so its centre is a mean and needn't be a level. Weight in a distant band can pull a mark far out, and the centre too.", "The shares of the highest filled and the lowest empty state are means over any states that are degenerate with them. Those within 0.3 eV can differ, since a flatter band nearby can outweigh that state.", "The rest of the states lies in shells that aren't named, such as most elements' outer s, or in no orbital, as between the atoms.", "The remaining notes are on the crystal's structure and ground state.", "In a crystal of molecules, the gap in r²SCAN+rVV10 was typically 35 to 45% narrower than by G₀W₀ in our tests."], "structure": {"cell": {"a": 7.291, "b": 8.182, "c": 8.199, "alpha": 68.25, "beta": 67.4, "gamma": 73.56}, "sites": [["C", "2i", 0.0049, 0.01, 0.2496], ["C", "2i", 0.1226, 0.1147, 0.623], ["C", "2i", 0.1691, 0.9854, 0.1025], ["C", "2i", 0.2098, 0.3138, -0.0085], ["C", "2i", 0.2404, 0.8199, 0.0623], ["C", "2i", 0.2399, 0.3644, 0.5124], ["C", "2i", 0.2453, 0.531, 0.5212], ["C", "2i", 0.2813, 0.1317, 0.9663], ["C", "2i", 0.2821, 0.1049, 0.4646], ["C", "2i", 0.357, 0.2667, 0.3925], ["H", "2i", 0.0397, 0.8612, 0.7251], ["H", "2i", 0.0612, 0.3647, -0.0274], ["H", "2i", 0.1946, 0.3127, 0.1296], ["H", "2i", 0.3155, 0.4017, 0.8902], ["H", "2i", 0.3379, -0.0066, 0.4085], ["H", "2i", 0.4802, 0.3076, 0.2688], ["O", "2i", 0.0959, 0.2745, 0.6523], ["O", "2i", 0.4221, 0.1022, 0.8335], ["N", "2i", 0.2458, 0.6672, 0.5341], ["N", "2i", 0.3003, 0.6875, 0.0241]], "relaxed_in": "r²SCAN+rVV10", "starting_structure": "a measured one from the Crystallography Open Database"}, "values": {"filled_shells": {"C 2p": {"electrons_per_atom": 2.5, "centre_eV": -4.94, "lower_mark_eV": -9.3, "upper_mark_eV": -1.5}, "H 1s": {"electrons_per_atom": 0.6, "centre_eV": -5.51, "lower_mark_eV": -9.4, "upper_mark_eV": -3.5}, "O 2p": {"electrons_per_atom": 4.4, "centre_eV": -4.39, "lower_mark_eV": -8.6, "upper_mark_eV": -0.5}, "N 2p": {"electrons_per_atom": 3.5, "centre_eV": -3.26, "lower_mark_eV": -4.4, "upper_mark_eV": -1.8}}, "shares_within_0.3_eV_of_the_valence_band_top_percent": {"C 2p": 66, "O 2p": 17, "N 2p": 15, "the rest": 2}, "shares_within_0.3_eV_of_the_conduction_band_bottom_percent": {"C 2p": 71, "O 2p": 13, "N 2p": 13, "H 1s": 1, "the rest": 2}, "shares_of_the_highest_filled_state_percent": {"C 2p": 73, "N 2p": 14, "O 2p": 11, "the rest": 1}, "shares_of_the_lowest_empty_state_percent": {"C 2p": 71, "O 2p": 13, "N 2p": 13, "H 1s": 1, "the rest": 2}}, "ground_state": {"method": "r²SCAN+rVV10", "program": "our DFT code", "energy_above_hull_meV_per_atom": 382, "magnetic_order": "none"}, "notes_on_the_results": {"notes": ["The remaining notes are on the crystal's structure and ground state.", "Its volume ends 7% smaller than in the measured structure from which it began. The calculation leaves out thermal and zero-point expansion."]}, "run_times": {"this_property": ["Our DFT code, r²SCAN+rVV10 single point with density of states (40 atoms, 4×4×4 k-mesh, 576-point k-mesh for the density of states): 54 s on 16 vCPUs (AMD EPYC)."]}}